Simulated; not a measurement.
{"formula": "BaSn2O2(OH)2", "space_group": "P2_1/m", "property": "orbital make-up of the electronic states", "method": {"name": "r²SCAN+rVV10, with Löwdin's projections of the states", "program": "our DFT code", "known_error": "In our tests on 61 crystals, our DFT code and VASP agreed within 0.05 eV on a centre and 1 point on a share nine times in ten, but another choice of orbitals often changes a share by 10 to 60% of itself, and typically moves a centre by 0.1 eV, or by 0.3 for an early metal's d and 0.7 for a metal's p."}, "notes": ["Our DFT code projects the states on free atoms' orbitals, made orthogonal by Löwdin's method, and our own script averages over energy, so counts and shares are approximate.", "A shell's centre is the mean energy of the middle 80% of its filled states, over all its element's atoms, and its marks are the means around their 10% and 90% points. Its count includes its share of the bonds, so a formally empty shell has one too.", "What a shell has below the lowest energy that is counted, as in the 2s bands of N, O and F, is left out, so its count can be short.", "Energies are from the valence-band top, and states are counted down to −12 eV, or −17 for Ba 5p and Sn 5s. A shell may have gaps between its marks, so its centre is a mean and needn't be a level. Weight in a distant band can pull a mark far out, and the centre too.", "The shares of the highest filled and the lowest empty state are means over any states that are degenerate with them. Those within 0.3 eV can differ, since a flatter band nearby can outweigh that state.", "The rest of the states lies in shells that aren't named, such as most elements' outer s, or in no orbital, as between the atoms. Most metals' empty p shells aren't projected on, so their neighbours' counts and shares take in part of that weight.", "The empty d shell of Ba is projected on for the shares, and not for the counts.", "The d shell of Ba is wide enough to take in part of the neighbours' states, so its weight in the filled states can be too high.", "These states are calculated without spin–orbit coupling, which would split Ba 5p and Sn 5p.", "The remaining notes are on the crystal's structure and ground state.", "The gap in r²SCAN+rVV10 is typically 20 to 30% too narrow, by our tests."], "values": {"filled_shells": {"Ba 5p": {"electrons_per_atom": 5.9, "centre_eV": -11.58, "lower_mark_eV": -11.7, "upper_mark_eV": -10.8}, "Sn 5s": {"electrons_per_atom": 1.4, "centre_eV": -4.57, "lower_mark_eV": -7.8, "upper_mark_eV": -0.5}, "Sn 5p": {"electrons_per_atom": 1.4, "centre_eV": -2.94, "lower_mark_eV": -5.9, "upper_mark_eV": -0.6}, "O 2p": {"electrons_per_atom": 5.1, "centre_eV": -3.57, "lower_mark_eV": -7.1, "upper_mark_eV": -1.7}, "H 1s": {"electrons_per_atom": 0.3, "centre_eV": -6.89, "lower_mark_eV": -7.8, "upper_mark_eV": -4.6}}, "shares_within_0.3_eV_of_the_valence_band_top_percent": {"Sn 5s": 36, "O 2p": 33, "Sn 5p": 23, "Ba 5d": 5, "H 1s": 1, "the rest": 3}, "shares_within_0.3_eV_of_the_conduction_band_bottom_percent": {"Sn 5p": 58, "O 2p": 16, "Ba 5d": 5, "H 1s": 3, "Sn 5s": 2, "the rest": 15}, "shares_of_the_highest_filled_state_percent": {"Sn 5s": 35, "O 2p": 34, "Sn 5p": 22, "Ba 5d": 6, "H 1s": 1, "the rest": 2}, "shares_of_the_lowest_empty_state_percent": {"Sn 5p": 61, "O 2p": 17, "Ba 5d": 6, "H 1s": 2, "the rest": 14}}, "structure": {"cell": {"a": 7.181, "b": 5.731, "c": 7.514, "beta": 108.46}, "sites": [["Ba", "2e", 0.191, 0.25, 0.4351], ["Sn", "2e", 0.0873, 0.25, 0.8927], ["Sn", "2e", 0.6475, 0.25, 0.1425], ["O", "2e", 0.5289, 0.25, 0.3593], ["O", "2e", 0.7942, 0.25, 0.7081], ["O", "4f", 0.1466, 0.5013, 0.7247], ["H", "2e", 0.6348, 0.25, 0.4805], ["H", "2e", 0.7042, 0.25, 0.7808]], "relaxed_in": "r²SCAN+rVV10", "starting_structure": "a measured one from the Crystallography Open Database"}, "ground_state": {"method": "r²SCAN+rVV10", "program": "our DFT code", "energy_above_hull_meV_per_atom": 30, "magnetic_order": "none"}, "notes_on_the_results": {"notes": ["The highest energy at which Ba 5p holds most of the states is −11.47 eV, and the next band begins 3.30 eV above that.", "The remaining notes are on the crystal's structure and ground state.", "The crystal's relaxation began in space group P2_1 with 18 atoms in the primitive cell, and ended within 0.03 Å of the higher symmetry of space group P2_1/m."]}, "run_times": {"this_property": ["Our DFT code, r²SCAN+rVV10 single point with density of states, 2 runs (18 atoms, 80 k-points, 640-point k-mesh for the density of states): 56 to 72 s each on 16 vCPUs (AMD EPYC).", "Of these, the runs added for the analysis of the shells (methods run: r²SCAN+rVV10) used 15 vCPU-minutes.", "Of these, the runs added for the analysis of the band edges (methods run: r²SCAN+rVV10) used 19 vCPU-minutes.", "A calculation may also rest on runs that weren't added for it."]}}